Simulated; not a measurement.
{"formula": "Ti2RhPt5", "space_group": "Pbam", "property": "electric field gradients and quadrupole couplings", "method": {"name": "r²SCAN", "program": "dft", "known_error": "These runs use's own PAW data, which differ from the ground state's."}, "notes": ["The gradients are for atoms at rest. Vzz is the tensor's principal value of largest size. A coupling is the size of eQVzz/h, for the isotope's tabulated quadrupole moment Q (Stone, IAEA, INDC(NDS)-0833, 2021). A site's number counts its element's sites in the structure's order.", "Spin–orbit coupling is left out, which can move the gradients at and beside Pt. In our tests it moved some heavy elements' by next to nothing, and Bi's in Bi₂Se₃ by over half."], "caution": "Some of these results are doubtful; see the notes after them.", "structure": {"cell": {"a": 5.527, "b": 11.058, "c": 3.886}, "sites": [["Ti", "4g", 0.2412, 0.1217, 0], ["Rh", "2b", 0, 0, 0.5], ["Pt", "2d", 0, 0.5, 0.5], ["Pt", "4g", 0.2492, 0.8764, 0], ["Pt", "4h", 0.0032, 0.7505, 0.5]], "relaxed_in": "r²SCAN", "starting_structure": "a calculated one from the Alexandria database"}, "values": {"sites": {"Ti": {"Vzz_1e21_V_per_m2": 0.08, "asymmetry": 0.23, "isotope": "49Ti", "quadrupole_coupling_size_MHz": 0.49, "highest_NQR_line_MHz": 0.104}, "Rh": {"Vzz_1e21_V_per_m2": -3.31, "asymmetry": 0.18}, "Pt1": {"Vzz_1e21_V_per_m2": -6.9, "asymmetry": 0.13, "Vzz_axis": "at 45° to its shortest bond (to Pt)"}, "Pt2": {"Vzz_1e21_V_per_m2": -6.32, "asymmetry": 0.06, "Vzz_axis": "along c"}, "Pt3": {"Vzz_1e21_V_per_m2": -6.38, "asymmetry": 0.17, "Vzz_axis": "at 45° to its shortest bond (to Pt)"}}}, "ground_state": {"method": "r²SCAN", "program": "dft", "energy_above_hull_meV_per_atom": 0, "magnetic_order": "none"}, "notes_on_the_results": {"notes": ["By Löwdin's projections in the DFT code, Pt1's d orbitals hold 8.94 electrons, and dxy + dx²−y² − (dxz + dyz)/2 − dz² is +0.02, with z along the axis of Vzz; Pt2's d orbitals hold 8.93 electrons, and dxy + dx²−y² − (dxz + dyz)/2 − dz² is +0.02, with z along the axis of Vzz; Pt3's d orbitals hold 8.95 electrons, and dxy + dx²−y² − (dxz + dyz)/2 − dz² is +0.03, with z along the axis of Vzz. These counts move charge from anions to cations, so they compare only between sites with like neighbours, and to about 0.03 electron. A positive imbalance makes Vzz more positive, but uneven p orbitals, which aren't counted, often outweigh it.", "The gradient at Pt1, Pt2 and Pt3 is what is left of large parts that cancel.", "At Ti and Rh, a coarser mesh of k-points may change the gradient by up to a quarter, or by 0.04 × 10²¹ V/m² where it is small.", "We haven't compared a gradient at Pt1, Pt2 and Pt3 with measurement, so the known error doesn't cover it."]}, "run_times": {"this_property": ["r²SCAN single point with electric field gradients (16 atoms, 800 k-points): 3.1 min on 4 vCPUs (Intel Xeon).", "r²SCAN single point with electric field gradients on a coarser k-mesh as a check (16 atoms, 378 k-points): 73 s on 4 vCPUs (Intel Xeon).", "r²SCAN single point (16 atoms, 378 k-points): 37 s on 16 vCPUs (Intel Xeon).", "Together these used 27 vCPU-minutes."]}}